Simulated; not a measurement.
{"formula": "Ru5Si3", "space_group": "P6_3/mcm", "property": "electric field gradients and quadrupole couplings", "method": {"name": "r²SCAN", "program": "dft", "known_error": "In our tests on 74 crystals, 83 quadrupole couplings of various elements lay typically 10% from the measured ones, and within 25% four times in five, though small ones can be far off."}, "notes": ["The gradients are for atoms at rest. Vzz is the tensor's principal value of largest size. A coupling is the size of eQVzz/h, for the isotope's tabulated quadrupole moment Q (Stone, IAEA, INDC(NDS)-0833, 2021). A site's number counts its element's sites in the structure's order."], "caution": "Some of these results are doubtful; see the notes after them.", "structure": {"cell": {"a": 6.847, "c": 5.187}, "sites": [["Ru", "4d", "1/3", "2/3", 0], ["Ru", "6g", 0.2512, 0, 0.25], ["Si", "6g", 0.6031, 0, 0.25]], "relaxed_in": "r²SCAN", "starting_structure": "a calculated one from the Alexandria database"}, "values": {"sites": {"Ru1": {"Vzz_1e21_V_per_m2": -3.29, "asymmetry": 0.0, "Vzz_axis": "along c (towards a neighbouring Ru)", "isotope": "101Ru", "quadrupole_coupling_size_MHz": 36.6, "highest_NQR_line_MHz": 11.0}, "Ru2": {"Vzz_1e21_V_per_m2": 3.17, "asymmetry": 0.97, "isotope": "101Ru", "quadrupole_coupling_size_MHz": 35.2, "highest_NQR_line_MHz": 9.36}, "Si": {"Vzz_1e21_V_per_m2": 4.69, "asymmetry": 0.06}}}, "ground_state": {"method": "r²SCAN", "program": "dft", "energy_above_hull_meV_per_atom": 68, "magnetic_order": "none"}, "notes_on_the_results": {"notes": ["By Löwdin's projections, Ru1's d orbitals hold 7.47 electrons, and dxy + dx²−y² − (dxz + dyz)/2 − dz² is +0.15, with z along the axis of Vzz; Ru2's d orbitals hold 7.42 electrons, and dxy + dx²−y² − (dxz + dyz)/2 − dz² is −0.05, with z along the axis of Vzz. These counts move charge from anions to cations, so they compare only between sites with like neighbours, and to about 0.03 electron. A positive imbalance makes Vzz more positive, but uneven p orbitals, which aren't counted, often outweigh it.", "At Si, a coarser mesh of k-points may change the gradient by up to a quarter, or by 0.04 × 10²¹ V/m² where it is small.", "Where the asymmetry is near 1, Vzz's sign and axis say little.", "The remaining notes are on the crystal's structure and ground state.", "Another structure of this formula, one from the Materials Project in space group Pbam, lies 30 meV per atom below the crystal."]}, "run_times": {"this_property": ["r²SCAN single point with electric field gradients (16 atoms, 1,200 k-points): 13 s on 16 vCPUs (AMD EPYC).", "r²SCAN single point with electric field gradients (16 atoms, 640 k-points): 30 s on 4 vCPUs (AMD EPYC).", "r²SCAN single point (16 atoms, 640 k-points): 36 s on 4 vCPUs (AMD EPYC).", "Together these used 7.9 vCPU-minutes."]}}